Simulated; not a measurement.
{"formula": "Ca2In9Ga", "space_group": "P4/mmm", "property": "relaxed structure and formation energy", "method": {"name": "r²SCAN", "program": "dft", "known_error": "On alloys and other crystals with few anions or none in our tests, it missed measured formation enthalpies by 0.05 eV per atom and volumes by 1.5% on average. Its competing phases and elements may have used any of our builds. Put on one zero, their energies agreed within 0.13 meV per atom in nine of ten, but about one magnetic run in fifty ended in another state."}, "notes": ["A learned potential took the relaxation's first steps, and DFT finished it. No distortion of lower symmetry was looked for, except any that an order of spins or orbitals brings, so the crystal may be unstable against one.", "The hull is built from a list of measured and predicted phases of these elements, in the same method. Most of those were relaxed by a learned potential and then loosely by DFT, which in a few left the potential's cell as it was.", "The states at the Fermi level are averaged over about 0.1 eV.", "A label such as In1 counts that element's sites, in the structure's order.", "The formation energy is relative to fcc Ca, tetragonal In and α-Ga.", "Our list of phases has no other structure of this formula, so none was compared."], "structure": {"cell": {"a": 4.655, "c": 14.036}, "sites": [["Ca", "2g", 0, 0, 0.3294], ["In", "1c", 0.5, 0.5, 0], ["In", "2e", 0, 0.5, 0.5], ["In", "2h", 0.5, 0.5, 0.3379], ["In", "4i", 0, 0.5, 0.1579], ["Ga", "1a", 0, 0, 0]], "relaxed_in": "r²SCAN", "before_relaxation": {"source": "a calculated one from the Alexandria database", "space_group": "P4/mmm", "cell": {"a": 4.7, "c": 14.139}, "sites": [["Ca", "2g", 0, 0, 0.3315], ["In", "1c", 0.5, 0.5, 0], ["In", "2e", 0, 0.5, 0.5], ["In", "2h", 0.5, 0.5, 0.3383], ["In", "4i", 0, 0.5, 0.1612], ["Ga", "1a", 0, 0, 0]]}}, "values": {"formation_energy_eV_per_atom": -0.245, "energy_above_hull_meV_per_atom": 68, "cohesive_energy_eV_per_atom": 2.63, "band_gap_eV": 0.0, "states_at_fermi_level_per_eV_per_atom": 0.43, "unenhanced_sommerfeld_coefficient_mJ_per_K2_per_mol_of_atoms": 1.01, "density_g_per_cm3": 6.46, "volume_Å3_per_atom": 25.35, "magnetic_order": "none", "dimensions_of_bonding": 3, "is_polar": false, "nearest_neighbours_Å": {"In–Ga": 3.21, "In–In": 3.21, "Ca–In": 3.29}, "neighbours": {"Ca": "12 In (4 at 3.29, 4 at 3.34 and 4 at 3.35 Å) [cuboctahedron]", "In1": "8 In at 3.21 Å and 4 Ga at 3.29 Å [cuboctahedron]", "In2": "8 In (4 at 3.25 and 4 at 3.29 Å) and 4 Ca at 3.34 Å [cuboctahedron]", "In3": "8 In (4 at 3.25 and 4 at 3.43 Å) and 4 Ca at 3.29 Å [cuboctahedron]", "In4": "8 In (2 at 3.21, 4 at 3.29 and 2 at 3.43 Å), 2 Ga at 3.21 Å and 2 Ca at 3.35 Å [cuboctahedron]", "Ga": "12 In (8 at 3.21 and 4 at 3.29 Å) [cuboctahedron]"}, "lowest_mixture_of_other_formulas": [{"formula": "In", "space_group": "Cmce", "share_of_atoms": 0.458, "formation_energy_eV_per_atom": -0.019, "lies_below_the_elements_reference": true, "structure_is_by_analogy": true}, {"formula": "CaIn2", "space_group": "P6_3/mmc", "share_of_atoms": 0.438, "formation_energy_eV_per_atom": -0.594, "structure_is_from": "the Materials Project"}, {"formula": "CaGa4", "space_group": "I4/mmm", "share_of_atoms": 0.104, "formation_energy_eV_per_atom": -0.422, "structure_is_from": "the Materials Project"}], "energy_above_that_mixture_meV_per_atom": 68}, "notes_on_the_results": {"notes": ["No moments survive from a start with parallel spins."]}, "run_times": {"relaxation_and_ground_state": ["The learned potential PET-MAD, first guess at the structure, which DFT may not use (12 atoms): 18 s on 4 vCPUs (AMD EPYC).", "r²SCAN single point, 3 runs (12 atoms): from 18 s (128 k-points, light settings) to 34 s (128 k-points, spin-polarised, light settings) on 4 vCPUs (Intel Xeon), summing to 73 s.", "r²SCAN relaxation, 2 runs (12 atoms): 9 s (288 k-points, 4 steps) and 11 s (128 k-points, 6 steps) on 16 vCPUs.", "r²SCAN single point with band energies (12 atoms, 144 k-points, bands at 102 k-points): 9 s on 16 vCPUs (AMD EPYC).", "Together these used 14 vCPU-minutes."]}}